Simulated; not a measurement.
{"formula": "Mg2PdAu", "space_group": "Fm-3m", "property": "optical response and colour of a metal", "method": {"name": "r²SCAN", "program": "dft", "known_error": "In our tests on 21 metals, its reflectance near 633 nm missed the measured one by 4 percentage points in the median, but by 19 to 28 in copper, TiN and AuAl₂, and in an earlier test by 38 in VN."}, "notes": ["The spectrum is that of independent particles, without local fields or spin–orbit coupling. The free electrons' damping isn't calculated, but taken as 0.1 eV. The transitions between bands are smeared by 0.1 eV, and their lifetimes, which would smooth peaks and dips, are left out.", "A reflectance is a flat surface's at normal incidence, and the colour is that of its mirror reflection in daylight. They and ε are means over polarisations. The film is free-standing and has that mean ε, and the sunlight is AM1.5G. The sphere is far smaller than the wavelength, and a value for a range is a mean over photon energy. The dip is the lowest clear local minimum from 390 to 750 nm, and its place is only rough.", "r²SCAN puts the filled d bands of Au too high, so any transitions from them begin too low, in a true metal by some tenths of an eV.", "The lowest plasmon is taken as the first energy at which ε₁ rises through zero with an ε₂ under 2, or under 5 if that zero is sharp. The strongest peak of energy loss can lie far higher. Over 8 eV ε₁ often grazes zero, so the plasmon can be many eV wide, and another zero could have counted. Its energy hasn't been tested against measurement."], "values": {"unscreened_plasma_energy_of_free_electrons_eV": 8.2, "lowest_plasmon_eV": 14.04, "interband_onset_eV": null, "reflectance_percent": {"450 nm": 68, "550 nm": 61, "633 nm": 77, "650 nm": 80}, "permittivity_at_633_nm": {"ε1": -11, "ε2": 6.2}, "dip_in_reflectance": {"wavelength_nm": 560, "reflectance_percent": 61}, "interband_ε2": {"0.5 eV": 28, "0.75 eV": 29, "1 eV": 22, "1.25 eV": 8.5, "1.5 eV": 4.3, "2 eV": 5.8, "3 eV": 6.0, "5 eV": 2.7}, "plasmonic_quality_−ε1/ε2_at_633_nm": 1.8, "colour_CIELAB": {"L*": 84, "a*": 6, "b*": -2, "C*": 6}, "sunlight_absorbed_by_an_opaque_piece_percent": 19, "daylight_through_a_10_nm_film_percent": 37, "absorption_of_a_small_sphere_in_water_um2_per_um3": {"400 to 700 nm": 24, "700 to 1350 nm": 1.4}, "mean_interband_ε2_from_800_to_2500_nm": 18}, "structure": {"cell": {"a": 6.42}, "sites": [["Mg", "8c", 0.25, 0.25, 0.25], ["Pd", "4a", 0, 0, 0], ["Au", "4b", 0.5, 0.5, 0.5]], "relaxed_in": "r²SCAN", "starting_structure": "a calculated one from the Open Quantum Materials Database"}, "ground_state": {"method": "r²SCAN", "program": "dft", "energy_above_hull_meV_per_atom": 0, "magnetic_order": "none"}, "notes_on_the_results": {"notes": ["The mean ε₁ first rises through zero at 7.10 eV, but with an ε₂ of 2.4 that is too damped to count as a plasmon. With such a loss a zero counts only if its width is under a fifth of its energy, and this one's width is 5.67 eV. The lowest zero that is sharp, or has little loss, is the plasmon at 14.04 eV.", "Up to 8 eV, the mean ε₂ of the transitions between bands has local peaks of 11 at 2.4 eV and 3.8 at 5.8 eV. It is already over 1 at 0.3 eV, the lowest energy that is looked at, so no onset is given. A clear window, in which it stays under 1 just above the plasmon, is looked for only where the plasmon lies under 5 eV.", "Between 0.5 and 5 eV, a small sphere of it in water absorbs with its most prominent peak at 4.57 eV, where its cross-section for each volume is 134 μm² per μm³ and ε is −2.2 + 3.1i. The sphere's plasmon needs ε₁ near −3.5 and a small ε₂."]}, "run_times": {"this_property": ["r²SCAN single point with independent-particle optics (4 atoms, 1,024 k-points, 56 bands, k·p interpolation between the k-points): 21 s on 4 vCPUs (AMD EPYC)."]}}